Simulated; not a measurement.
{"film": "amorphous In–Ga–Sn–Zn oxide (In:Ga:Sn:Zn = 2:1:1:2)", "defect": "an oxygen vacancy", "method": "Plane-wave PAW DFT in our DFT code, at the one k-point (¼, ¼, ¼) and at the film's own fixed lattice. r²SCAN found the structures, with the middle of a smooth cutoff at 330 eV in the searches and then at 540 eV. HSE06, DD-PBE0 and HISS are single points at those structures, at 510 eV. DD-PBE0 has 1/ε∞ = 0.259 of exact exchange, by the film's calculated ε∞, and HISS is a double range-separated hybrid. An even number of electrons was relaxed without spin, and then tested for a lower magnetic state in r²SCAN, but in the hybrids only at saddles with a narrow gap. \"HSE06, relaxed\" is no single point, but has each structure converged again in HSE06. At each charge DFT relaxed starting structures about the site, and for a full shell that stayed there a learned potential proposed more. The lowest form at the site was taken, which needn't be the lowest in the cell. Where hops were searched, it then settled, step by step, into any lower minimum that it reaches with its electrons kept, either over less than 0.2 eV or, if that minimum is no hop away, by a way no higher than its lowest hop. Values are for the settled form unless they say otherwise. A vacancy lies at that O site of the perfect film which is left over when all O are matched to those by the least movement, so it can move while trapped electrons stay on some of the same metals. An ionised one often settles at another site, and its main level then includes that move. Annealing, which wasn't done, would let an ionised one find lower sites and the glass close up further about it, and so raise its levels. Where no other start held two electrons, some moved metals or an O by 1 to 3 Å to make room for them, and how fast such a form arises is unknown. A formation energy has the Fermi level at the conduction edge, counts O from ½O₂ and H from ½H₂ at rest, and has Kumagai and Oba's correction for a charge's images. A level (q/q′) is the Fermi level at which those charges tie. Levels are counted from the same method's conduction edge in the perfect cell, with its atoms at rest, so a negative one is in the gap and a positive one in the band. A hop moves an O or H by over 1.5 Å to another site, or changes what an H is bonded to. It keeps any trapped electrons at every minimum and saddle on its way, and in r²SCAN has a barrier back of at least 0.15 eV. Its barrier is r²SCAN's highest saddle over the start, with no zero-point energy or correction for images. Where it has several, those within 0.1 eV of that one were tested too, and some lower ones, as where its prefactor is large. Its rate adds the waiting time over any of them that lengthens the wait by a quarter or more in some method. An untested one may still be the slowest. A rate is along that one way, and counts no time in any minimum but the start. A hop's end may fall further. A single hop may be undone, so these aren't the activation energies of diffusion. Rates are from harmonic transition-state theory with quantum modes and no thermal expansion, times Skodje and Truhlar's tunnelling factor for a parabolic barrier. A prefactor is one saddle's rate divided by exp(−barrier/kT), so it includes the zero-point energy, which the barrier leaves out. Every method's rate has r²SCAN's prefactor, in which any other mode within 15 cm⁻¹ of zero counts as 15. A site that has no such form, as one that traps nothing, has no value. A hop is a site's lowest of its sort in r²SCAN, even where the defect would sooner ionise. A site has no value where none of that sort was converged, and may have none where its search suggests a lower one, so those that have one needn't be typical. Nor has it one in a method in which the hop is shallow, with a filled level at its start or a counted saddle over the conduction edge or within 0.3 eV of it. Two sites of a cell that give the same values, as where they lead to one form, count once. Each quantity is over the sites that have it in all the methods shown, and a method that lacks over a fifth of its sites isn't shown. Sites are grouped by the metals about the vacant site, the hydroxyl's O or the hydride, and for a level about the O that was taken out.", "film's_making": "The film is modelled by 6 cubic and periodic cells of 145 atoms, with no surface and no hydrogen of their own. They're fully oxidised (In at +3, Ga at +3, Sn at +4, Zn at +2), so no cation dopes them, and they have no carriers. A learned potential cooled each from a melt, at 30 K/ps from 1,900 to 700 K, at no pressure. Its cations began mixed at random, and cells so small can't show whether they would separate. 1 more of this film's cells was dropped for beginning to crystallise. r²SCAN relaxed the cells to zero pressure, though a cube keeps a shear stress, mostly of 1 to 2 GPa, and aged them: it put a vacancy (neutral, and +2) or a proton at each O, or a hydride beside each metal atom, relaxed, undid that and relaxed again, and kept forms that were over 0.04 eV lower with no O–O or metal–metal bond. A wider search can still find lower ones. A sputtered or ALD film isn't made so, and its structure may differ.", "known_errors": {"levels": "A random sample of defects was repeated, across some tens of amorphous oxides of In or Sn with various other cations. At the same structures, 34 r²SCAN levels differed in VASP by 0.03 eV, and 70 formation energies by 0.05 (root mean squares; 2 and 4% of the gap). From each method's conduction edge, 136 levels lay on average 0.53 eV higher in r²SCAN than in the RPA with G₀W₀'s edge, and 0.38 higher in HSE06 (20 and 14% of G₀W₀'s gap). DD-PBE0's and HISS's differed from the RPA's by 2 and 4% of it (root mean squares), though their gaps are 19 and 23% wider. None of those was a one-electron level, or that of a hydroxyl's own search. The following tests are of the same methods in amorphous In–Ga–Zn oxides, and not in this film. At 34 sites r²SCAN's search was repeated with twice the effort and another seed. Of their 60 forms, 49 kept their energy within 0.05 eV. Seven came out lower, by up to 0.4 eV (about 30% of r²SCAN's gap), and four higher, by up to 0.75. Forms in five compositions were relaxed again in cells eight times as large, in r²SCAN at the lower cutoff and with no new search. Some bare vacancies then gave their electrons to the band, and fell by 0.4 to 1.5 eV (30% of r²SCAN's gap or more), so the small cell can hold forms that a film wouldn't. They were all three neutral ones whose filled level lay within 0.3 eV of the conduction edge, three of 13 from there to 0.7, and seven of nine at +1 within 0.6, but none of 13 deeper forms. With electrons kept at the defect, 39 levels moved by 0.05 eV (root mean square; 4% of that gap), and 81 formation energies by 0.06, but 20 others, in which more than five atoms move over 0.5 Å, by 0.18 (15%). Where the ionised vacancy barely stays at its site, how far it settles depends on the search. ", "hops": "A random sample of defects was repeated, across some tens of amorphous oxides of In or Sn with various other cations. At the same structures, 55 r²SCAN barriers differed in VASP by 0.04 eV (root mean square; 5% of their mean). Against the RPA at the same structures, 227 barriers differed by 14% of their mean in r²SCAN, 8% in HSE06, 7% in DD-PBE0 and 18% in HISS (root mean squares). On average r²SCAN's were 7% lower, and HISS's 7% higher. The following tests are of the same methods in amorphous In–Ga–Zn oxides, and not in this film. At 34 sites r²SCAN's search was repeated with twice the effort and another seed. Of their 50 lowest barriers, 37 stayed within 0.05 eV. The rest moved by a median of 24%, and three several-fold, mostly as the defect began in another form. At the full cutoff and with opposite finite differences, 12 hops' r²SCAN prefactors moved by 0.08 of a decade (root mean square; 20%), but the harmonic approximation itself wasn't tested. Converged again in cells eight times as large, in r²SCAN at the lower cutoff, 61 barriers moved by 0.10 eV (root mean square; 12% of their mean), and most where the defect rearranges the film widely. Nine more had saddles whose filled level lay over r²SCAN's conduction edge or within 0.3 eV of it, and at least four of those ionised. Even with their electrons kept at the defect, the nine fell by 25% on average (17% in HSE06 at those structures), and two by over 75%. "}, "lab_check": {"levels": "Nothing that this method gives for defects in this film has been checked against measurements. Against six measured amorphous oxides with Sn or Mg, HSE06's gaps were on average 31% too narrow, and HISS's and DD-PBE0's 12 and 15% off (root mean squares). What follows is of the same method in oxides of In, Ga and Zn alone. We found no measured thermodynamic level or formation energy of this defect in an amorphous film, so those and their trends with composition are unchecked. In crystalline ZnO, each method makes the vacancy deep, with no stable +1 charge, as is observed. Its filled level's depth there was 32% (1.0 eV) less than its absorption peak's energy in HSE06, which misses our bar of 0.8 eV, and 9 to 11% less in DD-PBE0 and HISS. With no bar set, 53 neutral vacancies' filled levels in amorphous InGaZnO₄ were compared with the mean optical depths of states in two sorts of transistor, which were put down to vacancies only by comparison with DFT. On average HSE06's were 17 and 31% too shallow, DD-PBE0's 36 and 13% too deep, and HISS's within 15%. HSE06's gap of amorphous InGaZnO₄ is 21% under measured ones, and DD-PBE0's and HISS's are 8 to 9% over.", "hops": "Nothing that this method gives for defects in this film has been checked against measurements. Against six measured amorphous oxides with Sn or Mg, HSE06's gaps were on average 31% too narrow, and HISS's and DD-PBE0's 12 and 15% off (root mean squares). What follows is of the same method in oxides of In, Ga and Zn alone. We found no measured barrier or rate that is known to be this defect's, so these values are unchecked. Models of films' anneals and transistors' drift that were built on like calculations have missed their tests against measurements."}, "density_g/cm³": 6.36, "sites": "24 in 6 cells, each chosen at random, apart from its cell's others", "of_which_are_in_a_lower_form_of_their_cell,_to_which_the_defect_led,_and_needn't_be_typical": 2, "mean_gap_eV": {"r²SCAN": 1.18, "HSE06": 2.26, "DD-PBE0": 3.05, "HISS": 3.19, "HSE06, relaxed": 2.34}, "sites_that_trap_no_further_electrons_in_r²SCAN,_which_alone_searched_them": 0, "other_sites_by_their_stable_charge_at_the_conduction_edge,_before_any_hop": {"r²SCAN": {"+2": 22, "0": 2}, "HSE06": {"+2": 21, "0": 3}, "DD-PBE0": {"+2": 14, "0": 10}, "HISS": {"+2": 13, "0": 11}, "HSE06, relaxed": {"+2": 20, "0": 2}}, "sites_whose_lowest_way_out_found_in_r²SCAN_is_to_ionise,_by_charge": {"0": 23}, "the level (+2/0) from the conduction edge, in eV": {"sites": 22, "mean": {"r²SCAN": 0.56, "HSE06": 0.37, "DD-PBE0": 0.03, "HISS": 0.03, "HSE06, relaxed": 0.33}, "standard_deviation": {"r²SCAN": 0.34, "HSE06": 0.35, "DD-PBE0": 0.36, "HISS": 0.4, "HSE06, relaxed": 0.36}, "least": {"r²SCAN": -0.44, "HSE06": -0.67, "DD-PBE0": -1.01, "HISS": -1.09, "HSE06, relaxed": -0.7}, "most": {"r²SCAN": 1.07, "HSE06": 0.91, "DD-PBE0": 0.59, "HISS": 0.68, "HSE06, relaxed": 0.87}, "HSE06's_mean_by_the_metals": {"In2GaZn": "0.40 at 3 sites", "InGaZn2": "0.64 at 3 sites"}, "note": "At 2 of those 22 sites it rests on a form that is shallow in r²SCAN, with a filled level over the conduction edge or within 0.3 eV of it, and half or more of such forms ionised in a larger cell of an In–Ga–Zn oxide."}, "the level (+2/0) from the conduction edge once each charge has made the most downhill of its lowest few hops, if any, in eV": {"sites": 22, "mean": {"r²SCAN": 0.76, "HSE06": 0.57, "DD-PBE0": 0.23, "HISS": 0.24, "HSE06, relaxed": 0.54}, "standard_deviation": {"r²SCAN": 0.28, "HSE06": 0.31, "DD-PBE0": 0.31, "HISS": 0.37, "HSE06, relaxed": 0.31}, "least": {"r²SCAN": 0.26, "HSE06": 0.03, "DD-PBE0": -0.32, "HISS": -0.53, "HSE06, relaxed": 0.01}, "most": {"r²SCAN": 1.27, "HSE06": 1.12, "DD-PBE0": 0.79, "HISS": 0.82, "HSE06, relaxed": 1.08}, "HSE06's_mean_by_the_metals": {"In2GaZn": "0.72 at 3 sites", "InGaZn2": "0.97 at 3 sites"}, "note": "At 2 of those 22 sites it rests on a form that is shallow in r²SCAN, with a filled level over the conduction edge or within 0.3 eV of it, and half or more of such forms ionised in a larger cell of an In–Ga–Zn oxide."}, "the level (+2/0) from the conduction edge with both charges at the chosen site, before any settling elsewhere, in eV": {"sites": 22, "mean": {"r²SCAN": 0.38, "HSE06": 0.2, "DD-PBE0": -0.13, "HISS": -0.12, "HSE06, relaxed": 0.16}, "standard_deviation": {"r²SCAN": 0.38, "HSE06": 0.4, "DD-PBE0": 0.4, "HISS": 0.47, "HSE06, relaxed": 0.4}, "least": {"r²SCAN": -0.44, "HSE06": -0.67, "DD-PBE0": -1.01, "HISS": -1.09, "HSE06, relaxed": -0.7}, "most": {"r²SCAN": 1.08, "HSE06": 1.08, "DD-PBE0": 0.76, "HISS": 1.04, "HSE06, relaxed": 1.0}, "HSE06's_mean_by_the_metals": {"In2GaZn": "0.37 at 3 sites", "InGaZn2": "0.43 at 3 sites"}, "note": "At 2 of those 22 sites it rests on a form that is shallow in r²SCAN, with a filled level over the conduction edge or within 0.3 eV of it, and half or more of such forms ionised in a larger cell of an In–Ga–Zn oxide."}, "the formation energy at charge +2, in eV": {"sites": 22, "mean": {"r²SCAN": 2.58, "HSE06": 2.75, "DD-PBE0": 3.46, "HISS": 3.87, "HSE06, relaxed": 2.81}, "standard_deviation": {"r²SCAN": 0.73, "HSE06": 0.73, "DD-PBE0": 0.74, "HISS": 0.82, "HSE06, relaxed": 0.73}, "least": {"r²SCAN": 1.04, "HSE06": 1.24, "DD-PBE0": 1.94, "HISS": 2.31, "HSE06, relaxed": 1.33}, "most": {"r²SCAN": 4.34, "HSE06": 4.54, "DD-PBE0": 5.26, "HISS": 5.81, "HSE06, relaxed": 4.59}}, "the formation energy at charge 0, in eV": {"sites": 24, "mean": {"r²SCAN": 3.68, "HSE06": 3.47, "DD-PBE0": 3.51, "HISS": 3.92, "HSE06, relaxed": 3.47}, "standard_deviation": {"r²SCAN": 0.45, "HSE06": 0.44, "DD-PBE0": 0.44, "HISS": 0.47, "HSE06, relaxed": 0.44}, "least": {"r²SCAN": 2.77, "HSE06": 2.56, "DD-PBE0": 2.59, "HISS": 2.97, "HSE06, relaxed": 2.55}, "most": {"r²SCAN": 4.38, "HSE06": 4.18, "DD-PBE0": 4.23, "HISS": 4.7, "HSE06, relaxed": 4.17}, "HSE06's_mean_by_the_metals": {"In2GaZn": "3.66 at 3 sites", "InGaZn2": "4.01 at 3 sites"}, "note": "At 2 of those 24 sites it rests on a form that is shallow in r²SCAN, with a filled level over the conduction edge or within 0.3 eV of it, and half or more of such forms ionised in a larger cell of an In–Ga–Zn oxide."}, "the trapped electrons' Kohn–Sham level, where it's the highest filled one, at charge 0, from the conduction edge, in eV": {"sites": 24, "mean": {"r²SCAN": -0.57, "HSE06": -1.13, "DD-PBE0": -1.85, "HISS": -1.67, "HSE06, relaxed": -1.22}, "standard_deviation": {"r²SCAN": 0.24, "HSE06": 0.31, "DD-PBE0": 0.33, "HISS": 0.39, "HSE06, relaxed": 0.25}, "least": {"r²SCAN": -1.02, "HSE06": -1.68, "DD-PBE0": -2.42, "HISS": -2.34, "HSE06, relaxed": -1.68}, "most": {"r²SCAN": -0.03, "HSE06": -0.43, "DD-PBE0": -1.11, "HISS": -0.78, "HSE06, relaxed": -0.66}, "HSE06's_mean_by_the_metals": {"In2GaZn": "-0.98 at 3 sites", "InGaZn2": "-1.10 at 3 sites"}, "note": "It leaves out any site whose level is buried in the valence band in one of these methods, and so may be too shallow. At 2 of those 24 sites it rests on a form that is shallow in r²SCAN, with a filled level over the conduction edge or within 0.3 eV of it, and half or more of such forms ionised in a larger cell of an In–Ga–Zn oxide."}, "the barrier of the lowest hop found at charge +2 (the vacancy moves), in eV": {"sites": 22, "mean": {"r²SCAN": 0.59, "HSE06": 0.59, "DD-PBE0": 0.59, "HISS": 0.59, "HSE06, relaxed": 0.58}, "standard_deviation": {"r²SCAN": 0.33, "HSE06": 0.34, "DD-PBE0": 0.33, "HISS": 0.33, "HSE06, relaxed": 0.34}, "least": {"r²SCAN": 0.22, "HSE06": 0.17, "DD-PBE0": 0.16, "HISS": 0.03, "HSE06, relaxed": 0.17}, "most": {"r²SCAN": 1.77, "HSE06": 1.68, "DD-PBE0": 1.67, "HISS": 1.49, "HSE06, relaxed": 1.68}}, "log10 of the rate per second of the lowest hop found at charge +2 (the vacancy moves), at 100 °C": {"sites": 22, "mean": {"r²SCAN": 4.6, "HSE06": 4.7, "DD-PBE0": 4.6, "HISS": 4.5, "HSE06, relaxed": 4.7}, "standard_deviation": {"r²SCAN": 4.8, "HSE06": 4.7, "DD-PBE0": 4.7, "HISS": 4.7, "HSE06, relaxed": 4.8}, "note": "At 1 of the 24 sites the hop is too fast for the theory in some method, and the mean takes its formula's rate all the same, up to kT/h."}, "log10 of the rate per second of the lowest hop found at charge +2 (the vacancy moves), at 250 °C": {"sites": 22, "mean": {"r²SCAN": 6.9, "HSE06": 7.0, "DD-PBE0": 6.9, "HISS": 6.9, "HSE06, relaxed": 7.0}, "standard_deviation": {"r²SCAN": 3.5, "HSE06": 3.4, "DD-PBE0": 3.4, "HISS": 3.4, "HSE06, relaxed": 3.5}, "note": "At 1 of the 24 sites the hop is too fast for the theory in some method, and the mean takes its formula's rate all the same, up to kT/h."}, "log10 of the rate per second of the lowest hop found at charge +2 (the vacancy moves), at 400 °C": {"sites": 22, "mean": {"r²SCAN": 8.2, "HSE06": 8.2, "DD-PBE0": 8.2, "HISS": 8.2, "HSE06, relaxed": 8.2}, "standard_deviation": {"r²SCAN": 2.8, "HSE06": 2.7, "DD-PBE0": 2.7, "HISS": 2.7, "HSE06, relaxed": 2.8}, "note": "At 1 of the 24 sites the hop is too fast for the theory in some method, and the mean takes its formula's rate all the same, up to kT/h."}, "the barrier of the lowest hop found at charge 0 (the vacancy moves), in eV": {"sites": 11, "mean": {"DD-PBE0": 2.0}, "standard_deviation": {"DD-PBE0": 0.85}, "least": {"DD-PBE0": 0.86}, "most": {"DD-PBE0": 3.75}, "note": "In r²SCAN the defect would probably ionise first at 10 of them, and the hop is shallow at 9 of them, where a larger cell would probably lower its barrier."}, "log10 of the rate per second of the lowest hop found at charge 0 (the vacancy moves), at 100 °C": {"sites": 11, "mean": {"DD-PBE0": -12.9}, "standard_deviation": {"DD-PBE0": 11.2}}, "log10 of the rate per second of the lowest hop found at charge 0 (the vacancy moves), at 250 °C": {"sites": 11, "mean": {"DD-PBE0": -5.2}, "standard_deviation": {"DD-PBE0": 7.9}}, "log10 of the rate per second of the lowest hop found at charge 0 (the vacancy moves), at 400 °C": {"sites": 11, "mean": {"DD-PBE0": -1.0}, "standard_deviation": {"DD-PBE0": 6.1}}}